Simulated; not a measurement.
{"material": "amorphous Si₅₁La₃₄B₁₅ oxide", "nominal_atomic_percent": {"B": 5.44, "La": 12.34, "O": 63.7, "Si": 18.51}, "how_its_cells_were_made": "The learned potential PET-MAD-S 1.6 cooled 6 melts of about 101 atoms (starting temperature 4100 to 4500 K) at 110 to 120 K/ps, with its pressure corrected to DFT's, to 45% of their starting temperature, and then to 300 K in a few ps. VASP, in r²SCAN+rVV10 without spin, then relaxed each glass's atoms and volume at 0 K. Springs kept the hot anions from pairing. So fast a quench leaves more disorder than a real glass has, and the composition may really crystallise or unmix.", "cell": "Number 5 of 6. One cell's values scatter about the glass's.", "atoms_in_the_cell": {"B": 6, "La": 12, "O": 63, "Si": 18}, "structure": {"method": "A learned potential's quench, last relaxed in r²SCAN+rVV10 by our DFT code.", "cubic_cell_side_angstrom": 11.219, "positions_angstrom": {"B": [[0.68, 8.13, 4.02], [6.8, 2.8, 6.05], [3.15, 7.78, 5.92], [0.94, 2.82, 10.09], [0.19, 7.21, 0.48], [0.34, 3.84, 7.87]], "La": [[5.09, 0.64, 9.24], [0.1, 5.7, 5.78], [9.78, 2.18, 5.29], [3.81, 4.73, 6.88], [3.1, 2.23, 1.02], [8.57, 3.63, 8.81], [6.89, 10.59, 5.18], [5.79, 6.83, 9.48], [10.58, 3.95, 1.72], [2.72, 10.69, 4.49], [2.6, 6.42, 2.72], [1.57, 8.56, 8.21]], "O": [[5.23, 1.87, 3.32], [5.11, 9.57, 3.95], [6.46, 4.51, 9.67], [6.61, 7.97, 5.3], [8.3, 9.35, 11.0], [10.8, 7.21, 7.77], [5.64, 7.13, 2.9], [10.8, 10.06, 7.16], [4.29, 0.07, 0.08], [10.0, 1.64, 2.76], [4.89, 2.82, 8.18], [0.46, 6.81, 3.77], [5.48, 3.18, 5.6], [4.67, 0.56, 5.6], [7.2, 1.53, 5.73], [1.74, 11.07, 0.07], [6.65, 2.35, 1.21], [2.62, 10.72, 8.78], [3.15, 8.89, 0.85], [1.52, 4.22, 7.37], [6.4, 6.94, 0.38], [6.34, 9.82, 9.18], [3.05, 9.08, 6.25], [3.07, 2.36, 4.66], [8.58, 6.65, 6.58], [5.89, 6.22, 7.1], [7.66, 3.63, 6.61], [0.52, 3.32, 4.55], [2.97, 0.04, 2.27], [10.01, 1.41, 7.49], [9.55, 10.15, 2.09], [8.3, 8.25, 8.57], [1.85, 1.88, 9.6], [8.77, 10.77, 8.77], [4.03, 7.3, 4.91], [0.89, 2.99, 0.2], [7.69, 5.52, 2.27], [8.63, 0.76, 0.62], [7.19, 1.78, 9.88], [9.51, 4.67, 4.04], [2.13, 3.79, 2.52], [9.2, 10.72, 5.16], [1.17, 7.7, 10.79], [10.41, 3.99, 7.11], [7.49, 3.22, 3.55], [2.56, 4.95, 4.74], [0.05, 11.13, 9.4], [3.29, 6.34, 0.6], [0.37, 6.05, 1.13], [0.53, 0.15, 5.06], [2.38, 6.88, 6.61], [7.59, 0.62, 3.01], [8.02, 8.11, 2.11], [7.01, 5.52, 4.77], [8.9, 5.85, 9.14], [11.07, 8.73, 4.97], [1.8, 8.7, 3.5], [8.93, 3.28, 0.1], [4.5, 2.88, 10.7], [3.45, 7.9, 9.57], [4.08, 5.11, 9.13], [0.11, 3.48, 9.22], [10.33, 8.04, 0.69]], "Si": [[9.06, 8.9, 1.14], [2.83, 7.63, 11.02], [5.35, 8.02, 4.22], [7.96, 4.79, 3.7], [5.02, 3.81, 9.49], [6.92, 6.92, 1.85], [6.75, 2.03, 2.77], [4.66, 1.97, 4.87], [7.05, 6.52, 6.04], [9.08, 0.48, 2.14], [2.03, 3.56, 4.13], [3.1, 10.5, 0.84], [10.69, 10.24, 5.5], [10.19, 0.0, 8.18], [1.59, 0.27, 9.72], [7.84, 2.08, 0.1], [9.23, 6.99, 8.1], [7.91, 9.58, 9.44]]}}, "density": {"method": "The volume that VASP's r²SCAN+rVV10 gave after the learned potential's quench.", "known_error": "It was 4% from the measured density (root mean square) in 45 oxide glasses and dense films.", "g_per_cm3": 3.82}, "thermal_conductivity": {"method": "Calculated by the harmonic theory of Allen and Feldman, in r²SCAN+rVV10 without spin, by our plane-wave PAW DFT code. That relaxed the cell's atoms again at its volume, to 0.003 eV/Å, and found its force constants by perturbation theory, at 500 eV and Γ. They were interpolated to 4×4×4 wavevectors, with the long-ranged forces of the Born charges. A mode's diffusivity sums its couplings to the others by the heat flux, and we gave that sum's delta function a Gaussian's standard deviation of 1.3 meV, which is four spacings of the lower half of the modes. The modes have Bose–Einstein statistics, and the structure is frozen at every temperature. Anharmonicity, the long free paths of sound waves, any electrons' heat and a film's interfaces are left out.", "known_error": "It usually reads low, and it failed its check on films. For about 55 bulk oxide glasses at room temperature, it gave a median 0.8 of the measured value, and 0.65 to 1.1 for eight in ten. About a quarter of those were measured as diffusivities, which we multiplied by our own heat capacities. For 19 oxide and nitride films the median was 0.8 too, but that range was 0.5 to 1.6, and it predicted the changes between one laboratory's films no better than assuming none. In–Zn and In–Ga–Zn oxides read 0.45 to 0.75, and no oxide of Hf or Zr could be checked. Other temperatures are nearly unchecked, and the cold values can be much lower still, as Si₃N₄'s was at 100 K.", "cautions": ["Some of these results are doubtful; see the notes after them."], "at_300_k_w_per_m_k": 0.569, "along_x_y_and_z_at_300_k_w_per_m_k": [0.563, 0.587, 0.557], "by_temperature_w_per_m_k": {"100 K": 0.335, "150 K": 0.429, "200 K": 0.492, "250 K": 0.536, "300 K": 0.569, "400 K": 0.615, "500 K": 0.644, "600 K": 0.663}, "notes_on_the_results": {"cautions": ["In this cell, some interpolated modes away from Γ are imaginary, and are left out."]}}, "dielectric_response": {"method": "Perturbation theory in r²SCAN+rVV10 by our DFT code, on a shifted 2×2×2 mesh, with the ions' part from the harmonic modes at Γ. One soft mode can dominate that part in a cell.", "known_error": "These weren't themselves checked against measurements. In 356 oxide cells both constants were a median 2% above those of a method in VASP, whose static constant erred by about 25% against measured oxides. That one was 1.6 to 1.8 times too high for five of nine films with much La or Zr, and only 0.4 to 0.6 of the four highest measured constants, those of Nb₂O₅, SrTa₂O₆, LaLuO₃ and a bismuth borate.", "electronic_dielectric_constant": 2.88, "static_dielectric_constant": 11.1, "mean_born_charges_e": {"B": 2.19, "La": 4.0, "O": -1.89, "Si": 3.22}}, "run_times": ["r²SCAN+rVV10 relaxation, perturbation theory with a field and Allen–Feldman sums in our DFT code (99 atoms): 537 s on 16 vCPUs (AMD EPYC)."]}